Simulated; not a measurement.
{"material": "amorphous Si₇₉N₁₄H₇ at 2.344 g/cm³", "nominal_atomic_percent": {"H": 7.0, "N": 14.0, "Si": 79.0}, "how_its_cells_were_made": "Learned potentials (NEPs) cooled 6 melts of about 105 atoms (starting temperature 2900 to 3200 K) at 6.4 to 440 K/ps, at the stated density. Of several coolings of each, the amorphous one of lowest energy was annealed by the learned potential PET-MAD. The amorphous ones were 5 from NEP89 and 1 from the NEP fitted to PBEsol. VASP, in r²SCAN+rVV10 without spin, then relaxed each glass's atoms at 0 K. Springs hindered gas molecules from forming while it was hot. The density is an input. So fast a quench leaves far more dangling bonds than a real film has, and the composition may really crystallise or unmix.", "cell": "Number 1 of 6. One cell's values scatter about the glass's.", "atoms_in_the_cell": {"H": 7, "N": 15, "Si": 83}, "structure": {"method": "A learned potential's quench, last relaxed in r²SCAN+rVV10 by our DFT code.", "cubic_cell_side_angstrom": 12.176, "positions_angstrom": {"H": [[1.98, 9.58, 4.75], [4.2, 1.67, 2.84], [6.23, 6.34, 4.71], [4.16, 6.64, 3.5], [7.56, 2.21, 0.13], [10.49, 6.9, 12.01], [5.25, 8.26, 4.17]], "N": [[10.07, 10.14, 7.89], [5.08, 10.47, 2.79], [8.93, 0.16, 0.73], [6.6, 0.67, 2.09], [7.92, 10.37, 2.59], [8.99, 6.14, 1.99], [3.71, 11.39, 11.34], [8.73, 9.58, 0.07], [6.25, 10.72, 0.33], [8.04, 5.8, 11.91], [8.84, 2.65, 2.28], [10.72, 4.46, 3.24], [8.29, 4.73, 4.32], [10.42, 4.32, 0.44], [6.35, 3.08, 3.31]], "Si": [[7.06, 9.29, 11.9], [11.62, 4.02, 11.37], [11.82, 9.67, 11.28], [9.64, 10.23, 10.9], [7.98, 1.45, 1.34], [3.19, 7.92, 7.12], [11.53, 10.26, 1.48], [11.74, 8.44, 5.5], [1.89, 5.52, 2.04], [8.02, 3.11, 3.75], [4.13, 5.7, 7.23], [6.05, 0.62, 5.32], [3.42, 10.98, 2.43], [3.44, 2.81, 9.82], [0.55, 0.01, 0.68], [9.63, 5.84, 0.41], [6.44, 11.11, 1.99], [2.43, 2.4, 5.74], [8.26, 1.39, 5.26], [11.67, 9.51, 7.61], [3.26, 4.57, 5.29], [2.55, 8.44, 9.4], [8.51, 6.76, 6.85], [11.59, 5.83, 9.59], [3.02, 5.07, 9.24], [1.3, 5.44, 4.37], [1.46, 7.29, 0.56], [7.55, 7.64, 8.83], [2.95, 0.11, 0.52], [5.4, 11.19, 11.12], [9.41, 11.59, 7.21], [6.36, 10.57, 5.94], [8.32, 9.98, 4.29], [7.15, 11.21, 8.13], [1.27, 3.67, 0.7], [5.06, 3.73, 0.09], [12.1, 1.03, 8.78], [9.16, 10.68, 1.37], [5.63, 1.52, 3.24], [10.04, 5.24, 7.9], [0.73, 1.8, 4.12], [2.58, 11.03, 4.66], [1.16, 6.85, 6.22], [8.8, 9.59, 8.94], [7.36, 6.0, 1.39], [5.89, 7.69, 1.06], [4.95, 2.27, 6.5], [6.13, 9.46, 9.53], [7.1, 6.0, 10.48], [0.18, 8.14, 9.54], [9.07, 3.35, 8.91], [0.54, 9.59, 3.54], [1.04, 5.17, 8.08], [0.61, 11.73, 10.55], [9.1, 0.34, 11.14], [2.41, 8.83, 2.15], [0.82, 2.9, 7.5], [6.95, 4.1, 9.14], [6.87, 0.51, 10.03], [3.07, 2.47, 12.11], [0.22, 11.77, 4.85], [9.76, 11.73, 4.92], [3.37, 1.5, 7.89], [4.72, 8.72, 2.85], [5.05, 6.14, 11.64], [9.38, 1.79, 7.23], [9.54, 7.78, 4.94], [3.96, 5.2, 3.12], [10.92, 3.47, 6.56], [7.2, 5.47, 5.45], [2.98, 6.74, 10.93], [2.98, 11.41, 7.81], [4.07, 10.01, 6.25], [5.73, 2.59, 10.3], [0.66, 11.52, 7.19], [9.52, 5.7, 3.56], [2.68, 10.77, 10.04], [0.16, 1.99, 1.84], [10.39, 3.37, 1.91], [5.89, 4.32, 2.17], [10.54, 2.13, 10.26], [11.78, 3.86, 4.49], [6.01, 4.32, 7.02]]}}, "density": {"method": "It's an input.", "g_per_cm3": 2.34}, "pressure": {"method": "The static pressure at that density, in r²SCAN+rVV10 by our DFT code.", "known_error": "It was within 1.5 GPa of VASP's in 19 films. It depends on the quench, and isn't a prediction of a deposited film's stress.", "gpa": -0.1}, "thermal_conductivity": {"method": "Calculated by the harmonic theory of Allen and Feldman, in r²SCAN+rVV10 without spin, by our plane-wave PAW DFT code. That relaxed the cell's atoms again at its volume, to 0.003 eV/Å, and found its force constants by perturbation theory, at 500 eV and the k-point (¼, ¼, ¼). They were interpolated to 4×4×4 wavevectors, with the long-ranged forces of the Born charges. A mode's diffusivity sums its couplings to the others by the heat flux, and we gave that sum's delta function a Gaussian's standard deviation of 1.2 meV, which is four spacings of the lower half of the modes. The modes have Bose–Einstein statistics, and the structure is frozen at every temperature. Anharmonicity, the long free paths of sound waves, any electrons' heat and a film's interfaces are left out.", "known_error": "It failed its check, and can read far too low. For 17 films of silicon nitride, silicon and carbon at room temperature, it gave a median 0.7 of the measured value, and 0.4 to 1.0 for eight in ten. It told them apart no better than one constant does. Hydrogenated silicon came out at a third of the measured value, and a bulk diamond-like carbon at under a tenth. Three carbon films read 0.8 to 1.5 at room temperature, and 0.4 to 0.9 at 100 K.", "cautions": ["Some of these results are doubtful; see the notes after them."], "at_300_k_w_per_m_k": 0.693, "along_x_y_and_z_at_300_k_w_per_m_k": [0.628, 0.688, 0.762], "by_temperature_w_per_m_k": {"100 K": 0.407, "150 K": 0.54, "200 K": 0.617, "250 K": 0.663, "300 K": 0.693, "400 K": 0.726, "500 K": 0.743, "600 K": 0.753}, "notes_on_the_results": {"cautions": ["In this cell, halving or doubling the Gaussian changes the value at 100 K by 14%."]}}, "dielectric_response": {"method": "Perturbation theory in r²SCAN+rVV10 by our DFT code, on a shifted 2×2×2 mesh, with the ions' part from the harmonic modes at Γ. One soft mode can dominate that part in a cell.", "known_error": "These weren't checked against measurements, and defect levels in a quenched cell's gap can inflate them. In 16 cells the electronic constant was a median 7% above that of a method in VASP, and the static one 11%.", "electronic_dielectric_constant": 16.1, "static_dielectric_constant": 19.3, "mean_born_charges_e": {"H": -0.68, "N": -3.46, "Si": 0.68}}, "run_times": ["r²SCAN+rVV10 relaxation, perturbation theory with a field and Allen–Feldman sums in our DFT code (105 atoms): 894 s on 16 vCPUs (AMD EPYC)."]}